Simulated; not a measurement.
{"formula": "Fe2(OH)3Cl", "space_group": "C2/m", "property": "electric field gradients and quadrupole couplings", "method": {"name": "r²SCAN+U (U = 2.5 eV on Fe)", "program": "dft", "known_error": "In our tests on 74 crystals, none a known magnet or with a U, 83 quadrupole couplings lay typically 10% from the measured ones, but small ones can be far off, and in four salts with nearly degenerate d orbitals Fe's Mössbauer splittings were mostly 1.6 to 3 times too large."}, "notes": ["The gradients are for atoms at rest. Vzz is the tensor's principal value of largest size. A coupling is the size of eQVzz/h, for the isotope's tabulated quadrupole moment Q (Stone, IAEA, INDC(NDS)-0833, 2021). A site's number counts its element's sites in the structure's order.", "The gradients are those of the magnetic state, whose order, uneven filling of the orbitals or slight distortion can give a site a gradient or an asymmetry that the structure's symmetry forbids. Where it makes a site's atoms differ, the largest is given. An NQR line leaves out the hyperfine field of that order, which would split it.", "Our tests had no ²H. Where water or a CH₃, NH₃ or NH₄ group turns, a measured coupling is an average, and can be far smaller.", "The remaining notes are on the crystal's structure and ground state.", "In our tests on oxides, the gap in r²SCAN with a U missed measured ones by 0.5 eV on average, and was about as often too wide as too narrow.", "r²SCAN+U can choose the wrong magnetic order, or give one to a crystal that really has none.", "With a U, an order of the d orbitals can distort a crystal far more than it really does."], "caution": "Some of these results are doubtful; see the notes after them.", "structure": {"cell": {"a": 10.452, "b": 7.084, "c": 6.349, "beta": 119.04}, "sites": [["Fe", "2a", 0, 0, 0], ["Fe", "2c", 0, 0, 0.5], ["Fe", "4e", 0.25, 0.25, 0], ["O", "4i", 0.2275, 0, 0.1694], ["O", "8j", 0.0328, 0.1988, 0.7652], ["H", "4i", 0.2683, 0, 0.3423], ["H", "8j", 0.0342, 0.3035, 0.2747], ["Cl", "4i", 0.2888, 0, 0.7265]], "relaxed_in": "r²SCAN+U (U = 2.5 eV on Fe)", "starting_structure": "a calculated one from the Materials Cloud three-dimensional crystals database, as copied in the data set Massive Atomic Diversity"}, "values": {"sites": {"Fe1": {"Vzz_1e21_V_per_m2": 18.1, "asymmetry": 0.13}, "Fe2": {"Vzz_1e21_V_per_m2": -16.2, "asymmetry": 0.98}, "Fe3": {"Vzz_1e21_V_per_m2": 15.2, "asymmetry": 0.83}, "O1": {"Vzz_1e21_V_per_m2": 10.9, "asymmetry": 0.06, "isotope": "17O", "quadrupole_coupling_size_MHz": 6.74, "highest_NQR_line_MHz": 2.02}, "O2": {"Vzz_1e21_V_per_m2": 10.8, "asymmetry": 0.24, "isotope": "17O", "quadrupole_coupling_size_MHz": 6.69, "highest_NQR_line_MHz": 1.99}, "H1": {"Vzz_1e21_V_per_m2": 4.28, "asymmetry": 0.0, "isotope": "2H", "quadrupole_coupling_size_MHz": 0.295, "highest_NQR_line_MHz": 0.222}, "H2": {"Vzz_1e21_V_per_m2": 4.25, "asymmetry": 0.02, "isotope": "2H", "quadrupole_coupling_size_MHz": 0.294, "highest_NQR_line_MHz": 0.222}, "Cl": {"Vzz_1e21_V_per_m2": 1.68, "asymmetry": 0.05, "Vzz_axis": "at 41° to the line to its nearest atom, an H", "isotope": "35Cl", "quadrupole_coupling_size_MHz": 3.32, "highest_NQR_line_MHz": 1.66}}}, "ground_state": {"method": "r²SCAN+U", "program": "dft", "energy_above_hull_meV_per_atom": 0, "magnetic_order": "ferrimagnetic"}, "notes_on_the_results": {"notes": ["By Löwdin's projections, Cl's p orbital along the axis of Vzz holds 1.86 electrons, and the two across it 1.89 each on average. These counts move charge from anions to cations, so they compare only between sites with like neighbours, and to about 0.03 electron. In our tests an imbalance of under 0.2 electron followed the gradient poorly.", "Where the asymmetry is near 1, Vzz's sign and axis say little.", "The remaining notes are on the crystal's structure and ground state.", "The crystal's relaxation began in space group R-3m with 18 atoms in the primitive cell, and didn't keep that symmetry.", "Its opposed Fe moments are equal, as in an antiferromagnet, and it counts as ferrimagnetic only because no symmetry relates their sites.", "The electrons with a U may settle in several states, and this is the lowest that a search found in this cell."]}, "run_times": {"this_property": ["r²SCAN+U single point with electric field gradients (18 atoms, 192 k-points, spin-polarised): 16 s on 16 vCPUs (AMD EPYC).", "r²SCAN+U single point (18 atoms, 192 k-points, spin-polarised): 30 s on 16 vCPUs (AMD EPYC).", "Together these used 12 vCPU-minutes."]}}